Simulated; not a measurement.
{"formula": "MgZnO2", "space_group": "R-3m", "property": "electronic permittivity and Born charges", "method": {"name": "HSE06 perturbation theory, with the ions held, on the structure from r²SCAN", "program": "dft", "known_error": "In our tests of HSE06 on 19 crystals without moments, the electronic permittivity was typically 2% from the measured one, and at worst 35% too low."}, "notes": ["The indices and the reflectance, at normal incidence, hold well below the gap and above the vibrations, and the polarisability is by Clausius and Mossotti's relation. A single permittivity is a mean over directions, and the single index and the reflectance follow from the mean electronic permittivity. The principal indices are listed lowest first, and the birefringence is their spread.", "Tensors have x along a and y in the plane of a and b, and a Born tensor is that of the atom at its site's listed position, with a row for each direction of the field.", "The structure's stability wasn't tested in HSE06.", "The remaining notes are on the crystal's structure and ground state.", "The gap in r²SCAN is typically 20 to 30% too narrow, by our tests."], "structure": {"cell": {"a": 3.001, "c": 14.626}, "sites": [["Mg", "3a", 0, 0, 0], ["Zn", "3b", 0, 0, 0.5], ["O", "6c", 0, 0, 0.2523]], "relaxed_in": "r²SCAN", "starting_structure": "a calculated one from the Alexandria database"}, "values": {"electronic_permittivity": 3.58, "refractive_index": 1.89, "principal_refractive_indices": [1.882, 1.897, 1.897], "birefringence": 0.015, "reflectance_below_the_gap": 0.095, "electronic_polarisability_Å3_per_formula_unit": 4.2, "electronic_permittivity_tensor": [[3.6, 0, 0], [0, 3.6, 0], [0, 0, 3.54]], "born_charges_e": [{"site": "Mg", "mean": 2.12, "tensor": [[2.03, 0, 0], [0, 2.03, 0], [0, 0, 2.3]]}, {"site": "Zn", "mean": 2.24, "tensor": [[2.35, 0, 0], [0, 2.35, 0], [0, 0, 2.02]]}, {"site": "O", "mean": -2.18, "tensor": [[-2.19, 0, 0], [0, -2.19, 0], [0, 0, -2.16]]}]}, "ground_state": {"method": "r²SCAN", "program": "dft", "energy_above_hull_meV_per_atom": 50, "magnetic_order": "none"}, "run_times": {"this_property": ["HSE06 single point (4 atoms, 64 k-points): 5 s on 16 vCPUs (AMD EPYC).", "HSE06 DFPT permittivity and Born charges with their ground state (4 atoms, 64 k-points, 256-point k-mesh for the field's response in a reduced basis, 1,568-point k-mesh for the sum of the electric susceptibility, 4×4×4 k-mesh for the exact exchange in that response): 4.2 min on 16 vCPUs (AMD EPYC).", "Together these used 68 vCPU-minutes."]}}